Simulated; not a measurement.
{"formula": "SrZnO2", "space_group": "Pna2_1", "property": "band gap", "method": {"name": "HSE06, without phonons or spin–orbit coupling, but for the values that name the coupling", "program": "dft", "known_error": "In our tests on 31 oxides and halides of Zn, Cd, Ga, In, Ge, Sn or Sb, HSE06's gap was nearly always narrower than the measured one, by 0.55 eV on average."}, "values": {"band_gap_eV": 3.63, "gap_type": "direct", "valence_top_at": "Γ", "conduction_bottom_at": "Γ", "least_direct_gap_eV": 3.63, "band_gap_with_spin_orbit_eV": 3.63}, "measured": ["Measured on SrZnO2 (Pnma): band gap 3.95 eV (nanostructure, optical absorption edge)."], "structure": {"cell": {"a": 6.274, "b": 7.218, "c": 5.542}, "sites": [["Sr", "4a", 0.1265, 0.1138, 0], ["Zn", "4a", 0.0728, 0.6309, 0.013], ["O", "4a", 0.0185, 0.5996, 0.3608], ["O", "4a", 0.1132, 0.1506, 0.4434]], "relaxed_in": "r²SCAN", "starting_structure": "a calculated one from the Alexandria database"}, "ground_state": {"method": "r²SCAN", "program": "dft", "energy_above_hull_meV_per_atom": 87, "band_gap_eV": 2.5, "magnetic_order": "none"}, "notes_on_the_results": {"notes": ["Spin–orbit coupling doesn't change the gap in r²SCAN on this structure, and so is taken not to change HSE06's.", "The remaining notes are on the crystal's structure and ground state.", "The crystal lies 87 meV per atom above another structure of this formula, a measured one (COD 1540012) in space group Pnma."]}, "run_times": {"this_property": ["HSE06 single point with band energies (16 atoms, 32 k-points, bands at 1 k-point): 41 s on 16 vCPUs (AMD EPYC).", "r²SCAN+SOC single point with band energies (16 atoms, 36 k-points, with a search for the band edges over many further k-points): 57 s on 16 vCPUs (AMD EPYC).", "Together these used 26 vCPU-minutes.", "Of these, the runs added for a study of the band edges with spin–orbit coupling (methods run: r²SCAN+SOC) used 15 vCPU-minutes.", "A calculation may also rest on runs that weren't added for it."]}}